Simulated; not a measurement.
{"formula": "Mo2Te3Se", "space_group": "P-6m2", "property": "electric field gradients and quadrupole couplings", "method": {"name": "r²SCAN+rVV10", "program": "dft", "known_error": "In our tests on 74 crystals, 83 quadrupole couplings of various elements lay typically 10% from the measured ones, and within 25% four times in five, though small ones can be far off."}, "notes": ["The gradients are for atoms at rest. Vzz is the tensor's principal value of largest size. A coupling is the size of eQVzz/h, for the isotope's tabulated quadrupole moment Q (Stone, IAEA, INDC(NDS)-0833, 2021). A site's number counts its element's sites in the structure's order.", "Spin–orbit coupling is left out, which can move the gradients at and beside Te. In our tests it moved some heavy elements' by next to nothing, and Bi's in Bi₂Se₃ by over half."], "caution": "The crystal's structure or ground state is in some doubt; see the notes after the results.", "values": {"sites": {"Mo1": {"Vzz_1e21_V_per_m2": -9.21, "asymmetry": 0.0, "Vzz_axis": "along c", "isotope": "95Mo", "quadrupole_coupling_size_MHz": 4.9, "highest_NQR_line_MHz": 1.47}, "Mo2": {"Vzz_1e21_V_per_m2": -5.93, "asymmetry": 0.0, "Vzz_axis": "along c", "isotope": "95Mo", "quadrupole_coupling_size_MHz": 3.15, "highest_NQR_line_MHz": 0.946}, "Mo3": {"Vzz_1e21_V_per_m2": -5.92, "asymmetry": 0.0, "Vzz_axis": "along c", "isotope": "95Mo", "quadrupole_coupling_size_MHz": 3.15, "highest_NQR_line_MHz": 0.945}, "Te1": {"Vzz_1e21_V_per_m2": -19.7, "asymmetry": 0.0}, "Te2": {"Vzz_1e21_V_per_m2": -19.4, "asymmetry": 0.0}, "Te3": {"Vzz_1e21_V_per_m2": -19.5, "asymmetry": 0.0}, "Se": {"Vzz_1e21_V_per_m2": -11.4, "asymmetry": 0.0}}}, "structure": {"cell": {"a": 3.479, "c": 27.843}, "sites": [["Mo", "1a", 0, 0, 0], ["Mo", "1b", 0, 0, 0.5], ["Mo", "2h", "1/3", "2/3", 0.2429], ["Te", "2g", 0, 0, 0.1776], ["Te", "2g", 0, 0, 0.3082], ["Te", "2h", "1/3", "2/3", 0.4347], ["Se", "2h", "1/3", "2/3", 0.0576]], "relaxed_in": "r²SCAN+rVV10", "starting_structure": "a calculated one from the Alexandria database"}, "ground_state": {"method": "r²SCAN+rVV10", "program": "dft", "energy_above_hull_meV_per_atom": 23, "magnetic_order": "none"}, "notes_on_the_results": {"notes": ["By Löwdin's projections, Mo1's d orbitals hold 5.17 electrons, and dxy + dx²−y² − (dxz + dyz)/2 − dz² is −0.05, with z along the axis of Vzz; Mo2's d orbitals hold 5.48 electrons, and dxy + dx²−y² − (dxz + dyz)/2 − dz² is +0.02, with z along the axis of Vzz; Mo3's d orbitals hold 5.48 electrons, and dxy + dx²−y² − (dxz + dyz)/2 − dz² is +0.02, with z along the axis of Vzz. These counts move charge from anions to cations, so they compare only between sites with like neighbours, and to about 0.03 electron. A positive imbalance makes Vzz more positive, but uneven p orbitals, which aren't counted, often outweigh it.", "The remaining notes are on the crystal's structure and ground state.", "The crystal's relaxation began in space group P3m1 with 12 atoms in the primitive cell, and ended within 0.03 Å of the higher symmetry of space group P-6m2.", "In r²SCAN+rVV10, a gap as narrow as this crystal's is often half the real one, or less."]}, "run_times": {"this_property": ["r²SCAN+rVV10 single point with electric field gradients (12 atoms, 242 k-points): 49 s on 4 vCPUs (AMD EPYC).", "r²SCAN+rVV10 single point (12 atoms, 242 k-points): 71 s on 4 vCPUs (AMD EPYC).", "Together these used 8.0 vCPU-minutes."]}}